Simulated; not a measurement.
{"formula": "Pt0.857W0.143Se2", "space_group": "P-3m1", "property": "random alloy", "of": {"alloy": "Pt1-xWxSe2", "x": 0.143}, "method": {"name": "r²SCAN+rVV10 on a special quasirandom cell of 63 atoms, at 0 K and without the entropy of mixing", "program": "The DFT code, and icet 4.0 for the arrangement", "known_error": "We have no test on such alloys, and in our tests on eight alloys of two metals, the mixing energy missed the measured or fitted one by 17 meV per atom on average, and by 48 in Cu–Au."}, "notes": ["Those differ slightly, which adds to the error of any difference between the runs, and can by itself fail a check.", "In our tests two codes' mixing energies differed by up to 1.3 meV per atom, which here would be 0.03 eV in the interaction parameter.", "Neither end member was found to have moments, and the cell was calculated without spin.", "The cell holds only 3 W atoms, so it is a rough stand-in for a random alloy.", "The distances are means over each shared site's 6 nearest atoms.", "The formation energy is relative to fcc Pt, bcc W and trigonal Se.", "Our list of phases has no other structure of this formula, so none was compared."], "caution": "Some of these results are doubtful; see the notes after them.", "structure": {"cell": {"a": 3.672, "c": 5.591}, "sites": [[{"Pt": 0.857, "W": 0.143}, "1a", 0, 0, 0], ["Se", "2d", "1/3", "2/3", 0.2431]], "relaxed_in": "r²SCAN+rVV10", "starting_structure": "one between the relaxed PtSe2 and WSe2, both begun in the structure of PtSe2, which is a measured one from the Crystallography Open Database"}, "values": {"mixing_energy_meV_per_atom": 28.1, "interaction_parameter_eV_per_shared_site": 0.689, "formation_energy_eV_per_atom": -0.398, "density_g_per_cm3": 8.94, "volume_Å3_per_atom": 21.75, "volume_above_vegards_law_percent": 2.6, "mean_nearest_neighbour_distances_Å": {"Pt–Se": 2.52, "W–Se": 2.57}}, "ground_state": {"method": "r²SCAN+rVV10", "program": "dft", "energy_above_hull_meV_per_atom": 69}, "notes_on_the_results": {"notes": ["WSe2 keeps this space group, but differs much from PtSe2 in its atoms' places or its cell's shape, and the mixing energy and Vegard's law are taken from that form.", "By a learned potential, WSe2 would distort in this structure and gain 169 meV per atom. Its energy and volume leave that out, while the alloy's cell was free to distort, so the mixing energy may be too low, and the departure from Vegard's law may be the distortion's.", "Among measured and predicted phases the hull is of PtSe2 (P-3m1) and WSe2 (P6_3/mmc), and lies 41 meV per atom below those end members.", "The mixing energy takes the end members on the cell's own k-points, and would be 28.2 meV per atom with them on their usual meshes. In our tests on small cells of metals, the k-points left errors of up to 4 meV per atom in the mixing energy.", "Two W atoms in the cell lie only 2.77 Å apart, against 3.60 for the nearest two of Pt, so its values may be those of bonded pairs.", "The structure is the supercell's average, in PtSe2's symmetry, and the atoms lie up to 0.61 Å from its sites. A learned potential took the relaxation's first steps, and DFT finished it."]}, "run_times": {"this_property": ["r²SCAN+rVV10 single point, 11 runs: from 4 s (3 atoms, 700 k-points, light settings) to 12 s (6 atoms, 288 k-points, spin-polarised, light settings) on 4 vCPUs, summing to 82 s.", "r²SCAN+rVV10 single point, 5 runs: from 8 s (6 atoms, 288 k-points, spin-polarised, light settings) to 5.8 min (63 atoms, 80 k-points) on 16 vCPUs (AMD EPYC), summing to 6.6 min.", "r²SCAN+rVV10 relaxation, 7 runs (3 atoms): from 8 s (288 k-points, 8 steps) to 38 s (3,888 k-points, 6 steps) on 4 vCPUs, summing to 2.0 min.", "r²SCAN+rVV10 relaxation, 2 runs (6 steps): 10 s (3 atoms, 4,000 k-points) and 8.1 min (63 atoms, 48 k-points) on 16 vCPUs (AMD EPYC).", "r²SCAN+rVV10 single point with band energies, 4 runs (3 atoms, 864 k-points): from 6 s (bands at 14 k-points) to 18 s (bands at 1,251 k-points) on 4 vCPUs, summing to 45 s.", "r²SCAN+rVV10 single point with density of states (3 atoms, 2,673 k-points): 13 s on 4 vCPUs (Intel Xeon 6975P-C).", "r²SCAN+rVV10+SOC single point with density of states (3 atoms, 2,673 k-points): 25 s on 4 vCPUs (Intel Xeon 6975P-C).", "r²SCAN+rVV10+SOC single point with band energies (3 atoms, 2,673 k-points, bands at 11 k-points): 55 s on 4 vCPUs (Intel Xeon Platinum 8259CL).", "The learned potential PET-MAD, first guess at the structure, which DFT may not use (3 atoms): 9 s on 4 vCPUs (AMD EPYC).", "The learned potential PET-MAD, relaxations of the shaken end members, with the choice of their supercell, 2 runs: 39 s (63 atoms) and 1.7 min (105 atoms) on 4 vCPUs (Intel Xeon).", "HSE06 single point with band energies (3 atoms, 245 k-points, bands at 9 k-points): 13 s on 16 vCPUs (AMD EPYC).", "HSE06 single point with band energies (3 atoms, 243 k-points, bands at 9 k-points): 47 s on 16 vCPUs (AMD EPYC).", "icet and the learned potential PET-MAD, search for a special quasirandom structure, and its relaxation to start DFT from (63 atoms): 37 s on 4 vCPUs (Intel Xeon).", "r²SCAN+rVV10 relaxation, unconverged (63 atoms, 48 k-points, 6 steps): 12 min on 16 vCPUs (AMD EPYC).", "Together these used 8.1 vCPU-hours.", "Of these, the runs added for a random alloy's supercell (methods run: r²SCAN+rVV10, a learned potential, HSE06) used 8.0 vCPU-hours.", "A calculation may also rest on runs that weren't added for it.", "Its runs, timed or not, include those on its pure end members."]}}